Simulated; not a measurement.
{"formula": "LaPt2B", "space_group": "P6_222", "property": "phonon spectrum", "method": {"name": "harmonic phonons by finite displacements in r²SCAN", "program": "The DFT code for the forces and phonopy 4.13 for the dynamical matrices, with our own scripts for the force constants, their interpolation and the sums", "known_error": "In our tests on crystals that r²SCAN makes metals without moments, the entropy at 298 K was typically 2% from the measured one and at worst 13% too low (13 crystals), the highest optical frequency at Γ, without any longitudinal shift, typically 4% and at worst 14% (14), and the zone's boundary wasn't tested. Those tests had phonopy's usual interpolation, and not this one, which hasn't been tested against measurement. It's least sure for the softest sound waves, which it can make too stiff or too soft, and so for the displacements, above all in layers, chains or molecules."}, "notes": ["The force constants are from frozen waves at 4 distinct wavevectors, on a superlattice that is at least 11 Å across.", "The electrons are smeared by 0.15 eV, which weakens any anomaly that comes from the Fermi surface.", "The sums over the modes are given whether or not the crystal survives to each temperature, and leave out anharmonicity, thermal expansion and the electrons' part.", "The k-points can move a metal's low modes far: in our tests a denser mesh raised one by half in one metal, and made a large imaginary one real in another.", "An instability that the Fermi surface causes between the calculated wavevectors could be missed, as could a weak one to a uniform strain.", "The Debye temperature is that of a Debye spectrum with the same mean frequency, and can lie far from the usual one, which rests on the sound waves.", "The values leave out spin–orbit coupling."], "values": {"has_imaginary_modes": false, "highest_frequency_cm-1": 628, "optical_frequencies_at_gamma_cm-1": [49, 49, 64, 74, 74, 77, 88, 91, 92, 92, 106, 106, 108, 111, 111, 112, 112, 123, 123, 124, 124, 127, 142, 142, 407, 407, 430, 498, 542, 542, 570, 605, 605], "frequencies_at_zone_boundary_cm-1": {"A": [23, 28, 40, 40, 62, 62, 66, 74, 74, 78, 92, 92, 102, 103, 103, 106, 111, 111, 112, 112, 124, 124, 124, 124, 128, 129, 152, 397, 421, 421, 521, 521, 551, 578, 578, 628], "M": [34, 45, 58, 60, 61, 68, 70, 75, 83, 83, 84, 87, 92, 93, 101, 102, 102, 107, 114, 119, 123, 130, 132, 139, 141, 142, 148, 400, 403, 404, 509, 521, 538, 583, 597, 616], "L": [45, 51, 52, 56, 65, 67, 68, 78, 79, 80, 82, 82, 99, 100, 100, 101, 106, 114, 115, 116, 122, 125, 130, 136, 140, 146, 147, 400, 405, 407, 513, 518, 531, 586, 598, 611]}, "dispersion_cm-1": {"(ζ, 0, 0)": {"ζ = 0": [0, 0, 0, 49, 49, 64, 74, 74, 77, 88, 91, 92, 92, 106, 106, 108, 111, 111, 112, 112, 123, 123, 124, 124, 127, 142, 142, 407, 407, 430, 498, 542, 542, 570, 605, 605], "ζ = 1/4*": [25, 30, 56, 56, 60, 60, 67, 73, 77, 84, 87, 94, 94, 100, 102, 103, 108, 108, 112, 116, 119, 129, 130, 130, 133, 144, 146, 403, 404, 418, 503, 532, 540, 576, 603, 611], "ζ = 1/2": [34, 45, 58, 60, 61, 68, 70, 75, 83, 83, 84, 87, 92, 93, 101, 102, 102, 107, 114, 119, 123, 130, 132, 139, 141, 142, 148, 400, 403, 404, 509, 521, 538, 583, 597, 616]}, "(ζ, ζ, 0)": {"ζ = 0": [0, 0, 0, 49, 49, 64, 74, 74, 77, 88, 91, 92, 92, 106, 106, 108, 111, 111, 112, 112, 123, 123, 124, 124, 127, 142, 142, 407, 407, 430, 498, 542, 542, 570, 605, 605], "ζ = 1/3*": [51, 51, 55, 63, 63, 66, 67, 83, 83, 84, 84, 90, 90, 92, 97, 102, 106, 106, 112, 112, 131, 133, 133, 138, 138, 138, 148, 401, 401, 402, 515, 515, 536, 592, 592, 615], "ζ = 1/2": [34, 45, 58, 60, 61, 68, 70, 75, 83, 83, 84, 87, 92, 93, 101, 102, 102, 107, 114, 119, 123, 130, 132, 139, 141, 142, 148, 400, 403, 404, 509, 521, 538, 583, 597, 616]}, "(0, 0, ζ)": {"ζ = 0": [0, 0, 0, 49, 49, 64, 74, 74, 77, 88, 91, 92, 92, 106, 106, 108, 111, 111, 112, 112, 123, 123, 124, 124, 127, 142, 142, 407, 407, 430, 498, 542, 542, 570, 605, 605], "ζ = 1/4*": [15, 19, 35, 36, 57, 63, 69, 74, 82, 82, 82, 97, 98, 104, 106, 108, 109, 110, 115, 116, 117, 122, 127, 127, 128, 132, 149, 400, 415, 427, 506, 533, 548, 572, 589, 621], "ζ = 1/2": [23, 28, 40, 40, 62, 62, 66, 74, 74, 78, 92, 92, 102, 103, 103, 106, 111, 111, 112, 112, 124, 124, 124, 124, 128, 129, 152, 397, 421, 421, 521, 521, 551, 578, 578, 628]}}, "density_of_states": {"bin_width_cm-1": 40, "percent_of_modes": [3, 22, 32, 18, 0, 0, 0, 0, 0, 2, 6, 0, 4, 5, 5, 3]}, "mean_frequency_cm-1": 199, "mean_frequency_by_element_cm-1": {"La": 113, "Pt": 91, "B": 499}, "debye_temperature_of_the_mean_frequency_K": 381, "widest_gap_cm-1": 245, "branch_groups": [{"branches": 27, "range_cm-1": [0, 152], "kinetic_energy_percent": {"Pt": 66, "La": 33}}, {"branches": 3, "range_cm-1": [397, 430], "kinetic_energy_percent": {"B": 98}}, {"branches": 3, "range_cm-1": [498, 551], "kinetic_energy_percent": {"B": 97}}, {"branches": 3, "range_cm-1": [570, 628], "kinetic_energy_percent": {"B": 98}}], "zero_point_energy_meV_per_atom": 37.0, "vibrational_free_energy_meV_per_atom": {"50 K": 36, "100 K": 30, "200 K": 7, "298 K": -26, "600 K": -169, "1000 K": -417}, "vibrational_entropy_J_per_K_mol_atoms": {"50 K": 6.2, "100 K": 15.6, "200 K": 28.2, "298 K": 36.7, "600 K": 53.0, "1000 K": 65.5}, "isochoric_heat_capacity_J_per_K_mol_atoms": {"50 K": 10.5, "100 K": 16.2, "200 K": 20.2, "298 K": 22.2, "600 K": 24.1, "1000 K": 24.6}, "isochoric_specific_heat_at_298_K_J_per_g_K": 0.165, "mean_on_site_force_constant_N_per_m": {"La": 115, "Pt": 127, "B": 165}, "rms_displacement_along_one_axis_at_298_K_Å": {"La": 0.083, "Pt": 0.089, "B": 0.092}, "rms_displacement_along_one_axis_at_0_K_Å": {"La": 0.035, "Pt": 0.034, "B": 0.06}, "rms_displacement_by_axis_at_298_K_Å": {"La": {"c": 0.084, "perpendicular to c": 0.083}, "Pt": {"c": 0.088, "perpendicular to c": 0.09}, "B": {"c": 0.099, "perpendicular to c": 0.088}}}, "structure": {"cell": {"a": 5.553, "c": 7.978}, "sites": [["La", "3c", 0.5, 0, 0], ["Pt", "6i", 0.1544, 0.3088, 0], ["B", "3d", 0.5, 0, 0.5]], "relaxed_in": "r²SCAN", "starting_structure": "a measured one from the Crystallography Open Database"}, "ground_state": {"method": "r²SCAN", "program": "dft", "energy_above_hull_meV_per_atom": 0, "magnetic_order": "none"}, "notes_on_the_results": {"notes": ["For the interpolation, each force constant is shared among its pair's periodic images, with weights that fall as the seventh power of their distance, and the shares are then adjusted to meet Born and Huang's conditions of rotational invariance and zero stress. That leaves the modes at the superlattice's own wavevectors as they were calculated.", "The zone's boundary is listed only where a wave doubles the cell. The softest mode there has 72% of its kinetic energy on Pt and 27% on La, and moves the atoms mostly perpendicular to c.", "The dispersion's lines are in the reciprocal axes of the conventional cell, and run from Γ up to the wave that doubles the primitive cell. A point with * is interpolated, which is least sure for the lowest branches, and can make a real mode imaginary, or an imaginary one real."]}, "run_times": {"this_property": ["r²SCAN single point (12 atoms, 800 k-points): 58 s on 4 vCPUs (Intel Xeon).", "r²SCAN single point, 33 runs: from 43 s (12 atoms, 800 k-points) to 3.0 min (24 atoms, 400 k-points) on 16 vCPUs (AMD EPYC), summing to 64 min.", "phonopy, phonon spectrum and thermal properties from given force constants (12 atoms): 2 s on 4 vCPUs (Intel Xeon).", "phonopy, phonon spectrum and thermal properties from given force constants (12 atoms): 2 s on 1 vCPU (Intel Xeon).", "phonopy, phonon density of states from given force constants (12 atoms): 1 s on 1 vCPU (Intel Xeon).", "phonopy, phonon dispersion from given force constants (12 atoms): 1 s on 1 vCPU (Intel Xeon).", "Together these used 17 vCPU-hours."]}}